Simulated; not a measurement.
{"formula": "Mg3Ni2Zn", "space_group": "Fd-3m", "property": "relaxed structure and formation energy", "method": {"name": "r²SCAN", "program": "dft", "known_error": "On alloys and other crystals with few anions or none in our tests, it missed measured formation enthalpies by 0.05 eV per atom and volumes by 1.5% on average. Its competing phases and elements may have used any of our builds. Put on one zero, their energies agreed within 0.13 meV per atom in nine of ten, but about one magnetic run in fifty ended in another state."}, "notes": ["A learned potential took the relaxation's first steps, and DFT finished it. No distortion of lower symmetry was looked for, except any that an order of spins or orbitals brings, so the crystal may be unstable against one.", "The hull is built from a list of measured and predicted phases of these elements, in the same method. Most of those were relaxed by a learned potential and then loosely by DFT, which in a few left the potential's cell as it was.", "In our tests the cohesive energies of 22 transition metals missed by 0.4 eV per atom on average, and a compound carries its elements' errors in proportion.", "The states at the Fermi level are averaged over about 0.1 eV.", "The formation energy is relative to hcp Mg, ferromagnetic fcc Ni and hcp Zn.", "Our list of phases has no other structure of this formula, so none was compared."], "structure": {"origin_choice": 2, "cell": {"a": 11.407}, "sites": [["Mg", "48f", 0.4269, 0.125, 0.125], ["Ni", "32e", 0.2052, 0.2052, 0.2052], ["Zn", "16c", 0, 0, 0]], "relaxed_in": "r²SCAN", "before_relaxation": {"source": "a guess, made by putting other elements into another crystal's structure, and relaxing or resizing it with learned potentials", "space_group": "Fd-3m", "origin_choice": 2, "cell": {"a": 11.473}, "sites": [["Mg", "48f", 0.4253, 0.125, 0.125], ["Ni", "32e", 0.2053, 0.2053, 0.2053], ["Zn", "16c", 0, 0, 0]]}}, "values": {"formation_energy_eV_per_atom": -0.191, "energy_above_hull_meV_per_atom": 0, "cohesive_energy_eV_per_atom": 2.84, "band_gap_eV": 0.0, "states_at_fermi_level_per_eV_per_atom": 0.62, "unenhanced_sommerfeld_coefficient_mJ_per_K2_per_mol_of_atoms": 1.47, "density_g_per_cm3": 4.58, "volume_Å3_per_atom": 15.46, "magnetic_order": "none", "dimensions_of_bonding": 3, "is_polar": false, "nearest_neighbours_Å": {"Ni–Zn": 2.45, "Mg–Ni": 2.76}, "neighbours": {"Mg": "4 Ni (2 at 2.76 and 2 at 2.84 Å), 2 Zn at 2.85 Å and 8 Mg (4 at 2.97 and 4 at 3.20 Å)", "Ni": "3 Zn at 2.45 Å, 3 Ni at 2.59 Å and 6 Mg (3 at 2.76 and 3 at 2.84 Å) [icosahedron]", "Zn": "6 Ni at 2.45 Å and 6 Mg at 2.85 Å [icosahedron]"}, "lowest_mixture_of_other_formulas": [{"formula": "Mg2Ni", "space_group": "P6_222", "share_of_atoms": 0.5, "formation_energy_eV_per_atom": -0.123, "structure_is_from": "the Materials Project"}, {"formula": "MgNiZn", "space_group": "Imma", "share_of_atoms": 0.5, "formation_energy_eV_per_atom": -0.257, "structure_is_by_analogy": true}], "energy_above_that_mixture_meV_per_atom": -1}, "notes_on_the_results": {"notes": ["The relaxed crystal is itself among the listed phases, one built by analogy with a form of Mg₃Ni₂Ga.", "No lower state came from starting with parallel or opposed spins. The first, coarse run had moments, which died in the relaxation."]}, "run_times": {"relaxation_and_ground_state": ["The learned potential PET-OMat, first guess at the structure, which DFT may not use (24 atoms): 9 s on 4 vCPUs (Intel Xeon).", "r²SCAN single point, 5 runs (24 atoms): from 7 s (128 k-points, light settings) to 15 s (6×6×6 k-mesh) on 4 vCPUs (AMD EPYC), summing to 48 s.", "r²SCAN single point, 8 runs (spin-polarised, light settings): from 7 s (24 atoms, 5×5×5 k-mesh) to 28 s (48 atoms, 64 k-points) on 16 vCPUs (AMD EPYC), summing to 2.0 min.", "r²SCAN relaxation, 2 runs (24 atoms, 5×5×5 k-mesh, spin-polarised, 5 steps): 17 to 19 s each on 16 vCPUs (AMD EPYC).", "r²SCAN single point with band energies (24 atoms, 5×5×5 k-mesh, bands at 29 k-points): 11 s on 16 vCPUs (AMD EPYC).", "Together these used 48 vCPU-minutes."]}}